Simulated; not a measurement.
{"formula": "Ba4RhAsBr2", "space_group": "P2/m", "property": "spin–orbit splittings at the band edges", "method": {"name": "r²SCAN with spin–orbit coupling", "program": "dft", "known_error": "In our tests on 11 semiconductors with no atom heavier than tellurium, r²SCAN's split-off energies were typically 5% under the measured ones (in Carrier and Wei, arXiv:cond-mat/0403409), while its gaps are usually too narrow, and its spin splittings have had only one test against measurement (Sakano et al., arXiv:1205.3005)."}, "notes": ["The bands, and so the gap, were made self-consistent with spin–orbit coupling, with no atom moved.", "The crystal has an inversion, which with time reversal keeps every level twofold, so no band's spins are split.", "Coordinates of k are in the reciprocal axes of the conventional cell."], "caution": "The crystal's structure or ground state is in some doubt; see the notes after the results.", "values": {"r²SCAN_gap_without_the_coupling_eV": 1.12, "r²SCAN_gap_with_the_coupling_eV": 1.11, "valence_top_at": "zone-boundary point k = (0, 0.5, 0.5)", "conduction_bottom_at": "zone-boundary point k = (0.5, 0, 0)", "valence_spin_splitting_meV": 0, "valence_spin_splitting_coefficient_α_eV_Å": 0, "conduction_spin_splitting_meV": 0, "conduction_spin_splitting_coefficient_α_eV_Å": 0}, "structure": {"cell": {"a": 7.987, "b": 4.627, "c": 8.273, "beta": 108.9}, "sites": [["Ba", "2m", 0.2481, 0, 0.7871], ["Ba", "2n", 0.2322, 0.5, 0.2126], ["Rh", "1a", 0, 0, 0], ["As", "1e", 0.5, 0.5, 0], ["Br", "1f", 0, 0.5, 0.5], ["Br", "1g", 0.5, 0, 0.5]], "relaxed_in": "r²SCAN+rVV10", "starting_structure": "a calculated one from the Alexandria database"}, "ground_state": {"method": "r²SCAN+rVV10", "program": "dft", "energy_above_hull_meV_per_atom": 1, "magnetic_order": "none"}, "notes_on_the_results": {"notes": ["Without the coupling, neither edge is a threefold level that lies clear of the other bands, so no split-off energy is given.", "The remaining notes are on the crystal's structure and ground state.", "In our tests on compounds of Rh, Ir, Pd, Pt or Au with oxygen or a halogen, so narrow a gap in r²SCAN+rVV10 was typically 45 to 65% narrower than HSE06's, which may itself be too wide."]}, "run_times": {"this_property": ["r²SCAN single point, 2 runs (8 atoms): 6 s (32 k-points) and 10 s (140 k-points) on 4 vCPUs (Intel Xeon).", "r²SCAN single point with band energies (8 atoms, 32 k-points, bands at 97 k-points): 4 s on 16 vCPUs (AMD EPYC).", "r²SCAN single point with band energies (8 atoms, 32 k-points, bands at 37 k-points): 9 s on 4 vCPUs (Intel Xeon).", "r²SCAN+SOC single point with band energies (8 atoms, 32 k-points, with a search for the band edges over many further k-points): 18 s on 16 vCPUs (Intel Xeon).", "Together these used 7.5 vCPU-minutes."]}}